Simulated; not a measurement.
{"material": "amorphous SiO₂/largely crystalline HfO₂ with an oxide layer of 50% Dy and 50% Y", "family": "dipole layers between amorphous silica and largely crystalline hafnia", "design": {"dopant": "Dy", "codopant": "Y", "share": 50}, "added_cations_1e14_per_cm2": {"Dy": 3.63, "Y": 3.63}, "method": "Learned potentials made this structure. NEP89 quenched the two films, and PET-MAD relaxed them, and then, with every mass set to 25 u, melted the middle of the stack at 5000 K, held it at 3200 K for 4.5 ps, cooled it to 1400 K in 9 ps and then to 100 K, and relaxed it. r²SCAN in our DFT code at 500 eV (PAW, Γ point, dipole correction) then relaxed it for up to 12 steps, towards 0.12 eV/Å. Atoms tagged 0 stayed where the potentials put them, and those tagged 2 moved as one body. The undoped stacks' and crystalline oxides' values were calculated beforehand in our DFT code, with the same PAW files. A threshold shift is the vacuum step of a blank, which is the same stack with a layer of HfO₂, less this stack's. The learned potential is poor for open 4f shells, so it melted Y in place of Dy, and only the DFT relaxation tells the two apart. There Dy is trivalent, with its 4f electrons held in the core, so their levels are left out of the gap.", "check_against_measurements": "This method missed its check: for six elements, differences between mean shifts were 0.32 V off, where 0.25 was allowed and predicting no change gives 0.44. That supports a large change's direction, and not its size. The other quantities are unchecked. Measured with Dy alone, in other stacks: about −0.25 V from a 1 nm cap, of which an unknown share reached the interface (Van Elshocht et al., Journal of Vacuum Science and Technology B 27, 209, 2009). Measured with Y alone, in other stacks: −0.14 V for 0.1 nm of its oxide, and −0.22 V for 0.7 nm (Zheng et al., IEEE Transactions on Electron Devices, 2022).", "limits": "There is no silicon channel, gate metal or fixed charge, and the layer was put at the interface by hand. The potentials have no explicit long-range electrostatics. PET-MAD's energies favour large dipoles more than r²SCAN's do, so it probably exaggerates differences between layers. The slab's free faces can set its gap. The melt's height is fixed by an assumed volume for each oxide, which the added thickness mostly repeats.", "note": "This is one small glass. Its step scatters from glass to glass by 0.6 to 1.2 V, depending on the layer, so only the mean of many is a prediction. A state's shares are as our DFT code divides it among the atoms, and another division would give other shares.", "caution": "Some of these results are doubtful; see the notes after them.", "zero_of_the_shifts": "The blank only adds HfO₂ to HfO₂, which should shift nothing, yet its vacuum step lies 0.26 ± 0.05 V from that of the stack with no layer, for an unknown cause. So the zero of these shifts is unsure by about that much, and those from the blank were mostly more negative than the measured ones.", "threshold_shift_of_all_cells_V": {"mean": -0.301, "standard_error": 0.07, "cells": 128, "mean_from_the_stack_with_no_layer": -0.036}, "r2SCAN": {"vacuum_step_hafnia_less_silica_eV": -0.288, "slab_gap_eV": 3.907, "highest_filled_state_shares": {"O": 0.95, "Si": 0.0, "Hf": 0.05, "Dy": 0.0, "Y": 0.0}, "lowest_empty_state_shares": {"O": 0.44, "Si": 0.01, "Hf": 0.5, "Dy": 0.01, "Y": 0.03}, "threshold_shift_V": -0.596, "largest_force_left_eV_per_angstrom": 1.277, "dopants": {"Dy": {"effective_coordination_number": 5.04, "oxygen_bond_angstrom": 2.24, "share_of_its_oxygens_on_Si": 0.63, "share_of_its_oxygens_on_Hf": 0.32}, "Y": {"effective_coordination_number": 5.06, "oxygen_bond_angstrom": 2.283, "share_of_its_oxygens_on_Si": 0.62, "share_of_its_oxygens_on_Hf": 0.48}}, "Si_O_Si_bridges": 39, "oxygens_on_one_Si": 18, "O_O_bonds": 0}, "structure_from_the_learned_potentials": {"cell_angstrom": [10.5, 10.5, 29.0], "elements": "O Si O O O O Si O O O Si O O Si O O Si Si Si O O Si O O O Si Si O Si O O O Si O O Si Si O O Si O Si O Si O O O O Si Si O O Si O O Si O O Si O O O O O O O Si O O O Si O O O Hf O O O O O Hf O O Hf O O Hf O O O Hf O O O Hf O O O Hf O Hf O O O O O O O O O O O Hf O O Hf Hf Hf O O Hf O O Hf Hf Hf Hf Hf Hf Hf O O O Hf Hf Hf O O O O O O Hf O Dy O Dy O Y O O Dy O O Y Y O Y O O O O Dy O", "tags": "01001000101100110111010010110011010010011000100000010010000101110110111111221222111211221221211221211122211212222211212222212122211111112111121211111111111111111111", "positions_angstrom": [[7.891, 5.193, 6.308], [9.275, 1.968, 10.637], [6.822, 0.282, 8.037], [1.609, 0.13, 7.988], [9.768, 3.571, 10.84], [0.536, 1.276, 5.866], [8.693, 3.921, 6.972], [8.406, 7.182, 8.009], [4.516, 6.774, 10.155], [0.491, 7.145, 7.901], [8.778, 4.708, 10.085], [7.911, 1.968, 9.768], [2.058, 3.404, 5.358], [9.74, 7.282, 8.947], [9.766, 6.03, 10.021], [6.957, 9.112, 10.09], [4.563, 2.6, 8.246], [9.974, 5.169, 17.248], [9.026, 3.887, 14.471], [7.56, 5.034, 11.029], [5.439, 8.671, 7.741], [10.011, 8.616, 11.626], [3.94, 5.146, 5.219], [1.858, 6.798, 5.628], [2.048, 5.261, 13.455], [4.308, 0.776, 5.917], [6.99, 9.038, 11.722], [0.12, 7.302, 12.383], [6.03, 9.64, 8.891], [7.02, 7.79, 5.835], [3.747, 0.745, 11.998], [2.296, 1.178, 10.018], [7.302, 1.797, 8.303], [9.902, 8.522, 9.963], [4.41, 7.724, 5.473], [0.564, 7.515, 6.305], [4.63, 7.221, 11.696], [9.622, 7.086, 5.677], [4.414, 2.258, 5.169], [3.342, 5.94, 14.094], [0.505, 9.802, 11.93], [1.221, 1.483, 8.79], [6.127, 2.892, 8.344], [3.434, 6.524, 5.955], [8.618, 5.729, 18.064], [3.928, 3.719, 7.292], [5.436, 10.142, 5.56], [4.317, 1.161, 7.509], [8.194, 6.815, 6.428], [3.628, 3.622, 5.703], [8.135, 2.38, 7.019], [0.301, 6.53, 16.902], [0.884, 2.815, 6.287], [3.536, 6.479, 7.565], [10.323, 1.39, 9.534], [1.424, 10.497, 6.366], [8.848, 4.271, 8.532], [2.868, 0.084, 5.63], [5.616, 8.594, 6.124], [2.8, 7.304, 14.884], [0.703, 9.109, 6.047], [6.217, 7.609, 12.026], [9.591, 5.072, 13.495], [4.776, 10.433, 9.753], [10.112, 3.799, 6.198], [4.239, 2.612, 9.84], [3.119, 6.713, 9.184], [1.507, 2.741, 7.803], [2.532, 8.197, 9.305], [8.491, 8.706, 12.198], [3.917, 1.173, 10.479], [2.175, 5.67, 10.004], [4.997, 4.487, 19.037], [8.228, 3.051, 19.09], [10.179, 0.522, 22.302], [8.432, 9.906, 22.015], [9.311, 0.997, 17.654], [6.68, 9.584, 23.827], [8.43, 7.182, 21.823], [8.427, 1.933, 21.815], [6.042, 1.409, 16.488], [8.878, 1.246, 11.962], [3.112, 3.11, 16.837], [4.928, 8.437, 23.404], [0.081, 8.185, 19.572], [5.968, 6.192, 17.492], [1.428, 8.438, 23.408], [1.428, 4.66, 22.017], [9.406, 2.342, 14.297], [4.928, 9.907, 22.012], [8.428, 3.184, 23.401], [1.432, 0.998, 18.47], [8.429, 4.658, 22.015], [3.741, 8.485, 12.165], [8.795, 7.019, 19.774], [3.18, 1.891, 23.771], [3.183, 7.143, 23.78], [6.701, 10.355, 17.662], [6.679, 5.771, 22.306], [5.142, 1.314, 14.761], [8.255, 10.454, 18.996], [2.976, 9.982, 15.83], [4.926, 4.659, 22.016], [6.675, 7.143, 23.775], [6.678, 1.892, 23.769], [3.003, 6.158, 20.153], [7.639, 0.851, 15.378], [4.925, 7.184, 21.82], [6.851, 6.036, 20.075], [4.926, 1.933, 21.815], [10.175, 1.89, 23.774], [1.428, 9.908, 22.014], [3.178, 0.522, 22.3], [1.425, 7.186, 21.825], [4.431, 0.928, 17.773], [6.997, 4.43, 18.522], [8.43, 8.436, 23.406], [1.34, 9.856, 19.637], [3.177, 9.584, 23.828], [1.425, 1.935, 21.818], [4.927, 3.184, 23.401], [10.18, 9.583, 23.831], [10.176, 7.141, 23.783], [1.433, 6.639, 18.951], [10.178, 5.774, 22.309], [2.505, 1.252, 16.818], [1.427, 3.186, 23.403], [6.68, 0.521, 22.3], [3.177, 5.774, 22.308], [4.982, 10.274, 19.262], [10.32, 5.807, 20.16], [2.14, 8.532, 18.262], [8.122, 8.51, 18.621], [4.323, 4.577, 16.997], [3.495, 8.19, 16.581], [4.85, 6.5, 19.404], [6.678, 4.332, 23.829], [0.488, 4.327, 18.17], [3.204, 10.426, 20.196], [10.054, 0.37, 20.146], [4.866, 8.408, 18.576], [10.178, 4.331, 23.831], [9.704, 0.732, 15.683], [3.176, 4.332, 23.831], [0.86, 5.32, 11.704], [8.063, 7.031, 14.891], [6.998, 7.937, 16.609], [4.469, 6.087, 12.849], [10.3, 2.527, 19.265], [0.991, 1.492, 15.67], [5.211, 8.589, 15.595], [4.342, 10.009, 13.881], [3.256, 6.27, 17.659], [9.347, 4.348, 16.013], [7.307, 1.636, 13.414], [7.351, 5.843, 13.105], [9.91, 9.324, 15.344], [10.246, 7.324, 14.743], [7.408, 3.864, 14.065], [6.159, 3.374, 16.957], [6.676, 0.364, 20.171], [6.336, 10.183, 12.626], [2.289, 9.509, 10.859], [4.282, 5.153, 15.13]]}, "structure_after_r2SCAN": {"cell_angstrom": [10.5, 10.5, 29.0], "elements": "O Si O O O O Si O O O Si O O Si O O Si Si Si O O Si O O O Si Si O Si O O O Si O O Si Si O O Si O Si O Si O O O O Si Si O O Si O O Si O O Si O O O O O O O Si O O O Si O O O Hf O O O O O Hf O O Hf O O Hf O O O Hf O O O Hf O O O Hf O Hf O O O O O O O O O O O Hf O O Hf Hf Hf O O Hf O O Hf Hf Hf Hf Hf Hf Hf O O O Hf Hf Hf O O O O O O Hf O Dy O Dy O Y O O Dy O O Y Y O Y O O O O Dy O", "tags": "01001000101100110111010010110011010010011000100000010010000101110110111111221222111211221221211221211122211212222211212222212122211111112111121211111111111111111111", "positions_angstrom": [[7.891, 5.193, 6.308], [9.307, 1.916, 10.544], [6.822, 0.282, 8.037], [1.609, 0.13, 7.988], [9.847, 3.496, 10.735], [0.536, 1.276, 5.866], [8.693, 3.921, 6.972], [8.406, 7.182, 8.009], [4.591, 6.779, 10.011], [0.491, 7.145, 7.901], [8.836, 4.672, 10.075], [7.889, 1.977, 9.775], [2.058, 3.404, 5.358], [9.74, 7.282, 8.947], [9.805, 6.006, 10.009], [6.967, 8.979, 10.023], [4.563, 2.6, 8.246], [10.586, 4.606, 16.973], [9.428, 3.708, 14.173], [7.6, 4.94, 10.993], [5.439, 8.671, 7.741], [10.094, 8.454, 11.63], [3.94, 5.146, 5.219], [1.858, 6.798, 5.628], [1.997, 5.042, 13.483], [4.308, 0.776, 5.917], [7.074, 8.784, 11.637], [0.441, 7.19, 12.227], [6.03, 9.64, 8.891], [7.02, 7.79, 5.835], [3.797, 0.664, 11.989], [2.26, 1.159, 10.056], [7.302, 1.797, 8.303], [9.952, 8.511, 9.962], [4.41, 7.724, 5.473], [0.564, 7.515, 6.305], [4.637, 7.111, 11.577], [9.622, 7.086, 5.677], [4.414, 2.258, 5.169], [3.404, 5.667, 13.924], [0.439, 9.732, 12.015], [1.221, 1.483, 8.79], [6.127, 2.892, 8.344], [3.434, 6.524, 5.955], [9.218, 5.054, 17.807], [3.928, 3.719, 7.292], [5.436, 10.142, 5.56], [4.317, 1.161, 7.509], [8.194, 6.815, 6.428], [3.628, 3.622, 5.703], [8.135, 2.38, 7.019], [0.999, 5.946, 16.986], [0.884, 2.815, 6.287], [3.536, 6.479, 7.565], [10.273, 1.33, 9.389], [1.424, 10.497, 6.366], [8.848, 4.271, 8.532], [2.868, 0.084, 5.63], [5.616, 8.594, 6.124], [2.937, 7.014, 14.76], [0.703, 9.109, 6.047], [6.214, 7.415, 12.006], [9.813, 4.894, 13.111], [4.793, 10.413, 9.74], [10.112, 3.799, 6.198], [4.223, 2.57, 9.838], [3.145, 6.686, 9.155], [1.507, 2.741, 7.803], [2.477, 8.122, 9.415], [8.539, 8.247, 12.101], [3.91, 1.123, 10.474], [2.294, 5.518, 9.869], [5.556, 4.022, 18.666], [8.557, 2.298, 18.709], [10.841, -0.1, 21.946], [9.093, 9.284, 21.66], [9.922, 0.4, 17.274], [7.341, 8.962, 23.471], [9.092, 6.56, 21.467], [9.089, 1.311, 21.46], [6.596, 1.019, 16.305], [9.028, 1.086, 11.824], [3.701, 2.785, 16.553], [5.59, 7.815, 23.048], [0.656, 7.694, 19.393], [6.566, 5.731, 17.169], [2.09, 7.816, 23.052], [2.089, 4.038, 21.662], [9.83, 2.174, 14.1], [5.59, 9.285, 21.657], [9.09, 2.562, 23.046], [1.982, 0.621, 18.248], [9.091, 4.036, 21.66], [3.818, 8.412, 12.084], [9.44, 6.445, 19.412], [3.842, 1.269, 23.416], [3.845, 6.521, 23.424], [7.242, 9.84, 17.343], [7.34, 5.149, 21.951], [5.596, 1.04, 14.638], [8.87, 9.874, 18.606], [3.505, 9.666, 15.711], [5.588, 4.037, 21.661], [7.337, 6.521, 23.419], [7.339, 1.27, 23.414], [3.69, 5.581, 19.858], [8.149, 0.492, 15.113], [5.586, 6.562, 21.464], [7.485, 5.472, 19.744], [5.588, 1.311, 21.46], [10.837, 1.268, 23.419], [2.09, 9.286, 21.659], [3.84, -0.1, 21.945], [2.087, 6.564, 21.47], [5.001, 0.564, 17.555], [7.536, 3.872, 18.22], [9.092, 7.814, 23.05], [1.932, 9.432, 19.334], [3.839, 8.962, 23.472], [2.087, 1.313, 21.462], [5.589, 2.562, 23.046], [10.842, 8.961, 23.475], [10.838, 6.519, 23.428], [2.066, 6.24, 18.819], [10.84, 5.152, 21.954], [3.004, 0.964, 16.6], [2.088, 2.564, 23.048], [7.342, -0.101, 21.944], [3.839, 5.152, 21.953], [5.591, 9.805, 18.963], [10.985, 5.179, 19.762], [2.698, 8.108, 18.034], [8.73, 7.92, 18.262], [4.921, 4.244, 16.606], [3.932, 7.796, 16.349], [5.491, 6.02, 19.094], [7.339, 3.71, 23.474], [0.823, 3.34, 17.561], [3.813, 9.921, 19.868], [10.6, -0.179, 19.806], [5.462, 7.951, 18.254], [10.84, 3.709, 23.476], [10.26, 0.318, 15.285], [3.838, 3.71, 23.476], [1.022, 5.159, 11.551], [8.506, 6.767, 14.737], [7.398, 7.612, 16.375], [4.214, 5.882, 12.504], [10.694, 1.981, 19.053], [1.559, 1.075, 15.334], [5.588, 8.123, 15.242], [4.642, 9.799, 13.752], [3.874, 5.884, 17.393], [10.012, 4.398, 15.519], [7.574, 1.472, 13.326], [7.605, 5.732, 13.053], [10.493, 8.899, 15.036], [10.757, 6.817, 14.584], [7.783, 3.696, 13.94], [6.726, 3.006, 16.567], [7.33, -0.278, 19.846], [6.557, 10.008, 12.508], [2.257, 9.471, 10.959], [4.536, 4.91, 14.773]]}, "notes_on_the_results": {"known_limit": "Where our DFT code holds a lanthanide's 4f shell in the core, it uses pslibrary's PAW files with an added f projector. That projector was set by agreement with VASP, so a repeat in VASP isn't wholly independent. "}, "run_times": ["melt and quench of 2 cells with the learned potential PET-MAD, 64 runs (164 atoms): 2,441 to 5,552 s each on 4 vCPUs (AMD EPYC, Intel Xeon).", "r²SCAN relaxation in our DFT code, 128 runs (164 atoms): 108 to 2,228 s each on 16 vCPUs (AMD EPYC, Intel Xeon).", "HSE06 single point in our DFT code, 4 runs (164 atoms): 458 to 1,429 s each on 16 vCPUs (AMD EPYC, Intel Xeon)."]}